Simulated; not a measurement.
{"formula": "Bi3SbTe6", "space_group": "R-3m", "property": "a dopant's or impurity's charge states, levels and formation energy", "of": {"defect": "interstitial Ta"}, "series": ["Guests between the atoms in Bi3SbTe6 (R-3m)", "Ta between the atoms in different crystals"], "results": {"r²SCAN+rVV10": {"method": {"name": "r²SCAN+rVV10 supercell at one k-point, searched from several starting structures in PBEsol, corrected for its size, and set against HSE06's band edges, with the energies of the states that are stable or nearly so from a larger supercell of 120 atoms at four k-points", "program": "VASP 6.6.1 for the supercells and the alignment of the band edges, and our DFT code for the host's permittivities, gap in HSE06 and competing phases, with our own scripts for the search, the relaxations and the size correction", "known_error": "As it's run here, against 10 measured levels of interstitials (all in Si or Ge), this method was 0.08 eV off on average, or 7% of the gap (18% at worst), where guessing mid-gap is 27% off. Any that it didn't find in the gap (2) count as at its edge. That passed our mark. As it's run here, against 33 measured levels of 4d and 5d metals on a site (21 in Si or Ge), this method was 0.18 eV off on average, or 14% of the gap (35% at worst), and mostly too high, where guessing mid-gap is 26% off. Any that it didn't find in the gap (5) count as at its edge. That passed our mark. For impurities of all sorts it missed our pass mark in Ge, since it lacked over a fifth of the levels and it often mistook the change from one guest to another: 29 levels were 24% of the gap off on average, and mostly too high. The tests of the method as it's run here weren't blind: the calculation, and our rules for which values count, were refined after results on those cases had been seen, though nothing was fitted to them. Formation energies were checked only for 8 interstitial 3d metals in Si, and were 0.43 eV (16%) from measured ones on average, and mostly too low.", "formation_energies": "They are VASP's, all lowered by 0.03 eV, which is our DFT code's difference from it on single points at a charge of +3, each with its own elements. That is because VASP's PAW files here are lighter."}, "values": {"host_band_gap_in_HSE06_eV": 0.7, "stable_charges": [5, 3, 2, 1, 0], "further_charges_may_be_stable": true, "transition_levels": [{"charges": "+5/+3", "above_valence_band_eV": 0.18, "below_conduction_band_eV": 0.51}, {"charges": "+3/+2", "above_valence_band_eV": 0.41, "below_conduction_band_eV": 0.29}, {"charges": "+2/+1", "above_valence_band_eV": 0.41, "below_conduction_band_eV": 0.29}, {"charges": "+1/0", "above_valence_band_eV": null, "below_conduction_band_eV": null}], "formation_energy_with_fermi_level_at_valence_band_top_eV": {"+5": 1.05, "+4": 1.24, "+3": 1.42, "+2": 1.83, "+1": 2.24, "0": null}, "formation_energy_with_fermi_level_in_mid_gap_eV": 2.47, "growth_for_these_energies": {"favours_the_defect": "most", "chemical_potentials_from_elements_at_0_K_eV": {"Ta": -0.84}, "in_equilibrium_with": ["elemental Sb", "solid Sb₂Te₃ from the Materials Project", "solid TaTe₂ from the Materials Project"]}, "unpaired_electrons": {"+5": 0, "+3": null, "+2": null, "+1": 2}, "capture_of_a_carrier": {"check_of_the_relaxation_energy": {"method": "r²SCAN+rVV10 in VASP, on its own structures, corrected for each cell's size", "in_the_first_supercell_at_one_k_point_eV": 0.13, "in_120_atoms_with_four_k_points_eV": 0.16}, "charge_before": 2, "captures": "hole", "zero_phonon_line_eV": 0.41, "relaxation_energy_eV": 0.13, "mean_phonon_energy_meV": null, "huang_rhys_factor": null, "classical_barrier_to_nonradiative_capture_eV": null, "emission_peak_if_radiative_eV": 0.28, "emission_width_at_300_K_eV": 0.19}}, "bader_charges": {"method": "Bader's partition of r²SCAN+rVV10's density in our DFT code, on VASP's structures and spins, in units of e. They are usually much smaller than formal charges.", "by_the_cell's_charge": {"+5": {"guest": 1.49, "nearest_neighbours": [{"element": "Sb", "count": 1, "mean_charge": 0.48, "in_the_perfect_crystal": 0.58}, {"element": "Te", "count": 6, "mean_charge": -0.44, "in_the_perfect_crystal": -0.39}]}, "+3": {"guest": 1.35, "nearest_neighbours": [{"element": "Sb", "count": 1, "mean_charge": 0.34, "in_the_perfect_crystal": 0.58}, {"element": "Te", "count": 6, "mean_charge": -0.47, "in_the_perfect_crystal": -0.39}]}, "+2": {"guest": 1.26, "nearest_neighbours": [{"element": "Sb", "count": 1, "mean_charge": 0.29, "in_the_perfect_crystal": 0.58}, {"element": "Te", "count": 6, "mean_charge": -0.48, "in_the_perfect_crystal": -0.39}]}, "+1": {"guest": 1.16, "nearest_neighbours": [{"element": "Sb", "count": 1, "mean_charge": 0.25, "in_the_perfect_crystal": 0.58}, {"element": "Te", "count": 6, "mean_charge": -0.5, "in_the_perfect_crystal": -0.39}]}}}, "second_code": {"method": "Our DFT code repeated the stable states in r²SCAN+rVV10 as single points on VASP's structures and spins, with its own PAW files and its own energies of the elements. It then searched each for a lower electronic state, with the spin free and the atoms held. The structures, the band edges, any change in a larger supercell and any hydrogen-like estimate are taken from the first calculation, so those aren't checked.", "levels_above_valence_band": {"(+5/+3)": {"VASP_eV": 0.18, "dft_eV": 0.19, "difference_as_percent_of_the_gap": 0.7}, "(+3/+2)": {"VASP_eV": 0.41, "dft_eV": 0.41, "difference_as_percent_of_the_gap": -0.1}, "(+2/+1)": {"VASP_eV": 0.41, "dft_eV": 0.41, "difference_as_percent_of_the_gap": -0.1}}, "formation_energy_from_the_elements_in_mid_gap": {"VASP_eV": 1.67, "dft_eV": 1.63, "difference_as_percent": -1.9}, "search_by_charge": {"+5": "It found no state more than 0.05 eV lower.", "+3": "It found no state more than 0.05 eV lower.", "+2": "It found no state more than 0.05 eV lower.", "+1": "It found no state more than 0.05 eV lower."}}, "g0w0": {"method": "Our DFT code ran G₀W₀ from r²SCAN, without spin–orbit coupling, on the host's own cell, with a k-mesh of 2×2×2, and on the defect's closed shells, with the supercell's 60 sites and one k-point. A closed shell's quasiparticle gives the level with the atoms held, and our own code corrects that for the cell's size, taking its charge as a point. VASP's energy of the relaxation that follows is added where an electron leaves, and subtracted where one arrives. A level that takes several electrons at once is the mean of its steps. These levels weren't converged in the cell's size or checked against measurements, and a d or f level can depend strongly on the functional from which G₀W₀ starts.", "host's_gap_eV": 0.68, "levels": {"(+5/+3)": {"r²SCAN+rVV10's_level_as_percent_of_HSE06's_gap": 26, "G₀W₀'s_level_above_its_valence_band_eV": 0.18, "as_percent_of_its_gap": 27, "steps": [{"from_charge": 5, "to_charge": 4, "G₀W₀'s_level_with_the_atoms_held_eV": 0.29, "r²SCAN+rVV10's_relaxation_energy_eV": 0.09, "change_in_a_larger_supercell_eV": 0.03}, {"from_charge": 3, "to_charge": 4, "G₀W₀'s_level_with_the_atoms_held_eV": -0.09, "r²SCAN+rVV10's_relaxation_energy_eV": 0.24, "change_in_a_larger_supercell_eV": -0.01}]}, "(+3/+2)": {"r²SCAN+rVV10's_level_as_percent_of_HSE06's_gap": 58, "G₀W₀'s_level_above_its_valence_band_eV": 0.47, "as_percent_of_its_gap": 70, "steps": [{"from_charge": 3, "to_charge": 2, "G₀W₀'s_level_with_the_atoms_held_eV": 0.52, "r²SCAN+rVV10's_relaxation_energy_eV": 0.09, "change_in_a_larger_supercell_eV": 0.04}]}}}}, "HSE06": {"method": {"name": "HSE06 supercell at one k-point, with the atoms relaxed from where r²SCAN+rVV10 left them after a search in PBEsol, and corrected for its size, with r²SCAN+rVV10's changes of energy in a larger supercell of 120 atoms at four k-points", "program": "Our DFT code, after the semilocal runs in VASP 6.6.1, with our own scripts for the search, the relaxations and the size correction", "known_error": "As it's run here, against 9 measured levels of interstitials (all in Si or Ge), this method was 0.13 eV off on average, or 12% of the gap (28% at worst), where guessing mid-gap is 26% off. Any that it didn't find in the gap (2) count as at its edge. That missed our pass mark, since it lacked over a fifth of the levels. It gave no value for 1 more. As it's run here, against 33 measured levels of 4d and 5d metals on a site (21 in Si or Ge), this method was 0.12 eV off on average, or 10% of the gap (32% at worst), and mostly too high, where guessing mid-gap is 26% off. Any that it didn't find in the gap (6) count as at its edge. That passed our mark. For impurities of all sorts it missed our pass mark in Ge, since it lacked over a fifth of the levels and it often mistook the change from one guest to another: 30 levels were 24% of the gap off on average, and mostly too high. The tests of the method as it's run here weren't blind: the calculation, and our rules for which values count, were refined after results on those cases had been seen, though nothing was fitted to them."}, "values": {"host_band_gap_eV": 0.72, "stable_charges": [5, 3, 2, 1, 0], "further_charges_may_be_stable": true, "transition_levels": [{"charges": "+5/+3", "above_valence_band_eV": 0.21, "below_conduction_band_eV": 0.51}, {"charges": "+3/+2", "above_valence_band_eV": 0.43, "below_conduction_band_eV": 0.29}, {"charges": "+2/+1", "above_valence_band_eV": 0.45, "below_conduction_band_eV": 0.27}, {"charges": "+1/0", "above_valence_band_eV": null, "below_conduction_band_eV": null}]}}, "DD-RSH-CAM": {"method": {"name": "DD-RSH-CAM supercell at one k-point, with the atoms relaxed from where r²SCAN+rVV10 left them after a search in PBEsol, and also from where the other hybrid did, and corrected for its size, with r²SCAN+rVV10's changes of energy in a larger supercell of 120 atoms at four k-points", "program": "Our DFT code, after the semilocal runs in VASP 6.6.1, with our own scripts for the search, the relaxations and the size correction", "known_error": "As it's run here, against 9 measured levels of interstitials (all in Si or Ge), this method was 0.23 eV off on average, or 20% of the gap (54% at worst), and mostly too high, where guessing mid-gap is 26% off. Any that it didn't find in the gap (2) count as at its edge. That missed our pass mark, since it lacked over a fifth of the levels. It gave no value for 1 more. As it's run here, against 31 measured levels of 4d and 5d metals on a site (21 in Si or Ge), this method was 0.17 eV off on average, or 13% of the gap (32% at worst), and mostly too high, where guessing mid-gap is 25% off. Any that it didn't find in the gap (6) count as at its edge. That passed our mark. It gave no value for 2 more. For impurities of all sorts it missed our pass mark in Ge, since it lacked over a fifth of the levels and it often mistook the change from one guest to another: 30 levels were 23% of the gap off on average, and mostly too high. The tests of the method as it's run here weren't blind: the calculation, and our rules for which values count, were refined after results on those cases had been seen, though nothing was fitted to them."}, "values": {"host_band_gap_eV": 0.56, "stable_charges": [5, 3, 2, 1, 0], "further_charges_may_be_stable": true, "transition_levels": [{"charges": "+5/+3", "above_valence_band_eV": 0.07, "below_conduction_band_eV": 0.5}, {"charges": "+3/+2", "above_valence_band_eV": 0.28, "below_conduction_band_eV": 0.28}, {"charges": "+2/+1", "above_valence_band_eV": 0.28, "below_conduction_band_eV": 0.28}, {"charges": "+1/0", "above_valence_band_eV": null, "below_conduction_band_eV": null}], "capture_of_a_carrier": {"check_of_the_relaxation_energy": {"method": "r²SCAN+rVV10 in VASP, on its own structures, corrected for each cell's size", "in_the_first_supercell_at_one_k_point_eV": 0.09, "in_120_atoms_with_four_k_points_eV": 0.09}, "charge_before": 2, "captures": "electron", "zero_phonon_line_eV": 0.28, "relaxation_energy_eV": 0.1, "mean_phonon_energy_meV": null, "huang_rhys_factor": null, "classical_barrier_to_nonradiative_capture_eV": null, "emission_peak_if_radiative_eV": 0.18, "emission_width_at_300_K_eV": 0.17}}}}, "formation_energy_from_the_elements_in_mid_gap": {"about": "The guest comes from its element at 0 K, and any atom that it replaces returns to its own, so no compound limits their chemical potentials. The Fermi level is in the middle of HSE06's gap, and each method has its own lowest charge there. The elements have r²SCAN's structures and magnetic orders in each method, but for weak moments and moves worth under 0.05 eV, and any change that r²SCAN found in a larger supercell is added in each. Unless it's noted otherwise, the r²SCAN and rev-vdW-DF2 values are VASP's, shifted by our DFT code's difference from it on single points in r²SCAN. The HSE06 value comes from the same code and supercells as its levels, with no dispersion forces. The rev-vdW-DF2 value comes from single points in VASP on r²SCAN's structures and spins, at each charge within 0.5 eV of the lowest in r²SCAN. HSE06's and rev-vdW-DF2's formation energies haven't been checked against measurements. HSE06's value rests on elemental Ta, and a hybrid is poorly suited to a metal with partly filled d bands.", "r²SCAN+rVV10": {"program": "VASP, shifted towards our DFT code", "charge": 3, "energy_eV": 1.63}, "HSE06": {"program": "our DFT code", "charge": 3, "energy_eV": 1.45, "by_charge_with_fermi_level_at_valence_band_top_eV": {"+5": -0.05, "+3": 0.37, "+2": 0.8, "+1": 1.24}}, "rev-vdW-DF2": {"program": "VASP, shifted towards our DFT code", "charge": 3, "energy_eV": 1.73}, "agreement": {"on_the_sign": "they agree", "spread_eV": 0.28, "spread_as_percent_of_the_mean_size": 17}}, "explaining_quantities": {"about": "These are for the first supercell, and the charges that came out stable, except those whose energy is only an estimate. Each functional relaxes from the last one's structure, and stops once it's predicted to gain under 8 meV more (16 in r²SCAN, after its first step), so distances may be a few hundredths of an Å off its own minimum, or still the last one's. One k-point can split bonds that should be equal, by as much as 6% for a soft centre in a narrow gap, and so a splitting of that size doesn't show a real distortion. A guest's move off its site may be false too. Orbitals are Kohn–Sham ones at the supercell's one k-point, which misses the band edges, and count from that functional's own valence-band top with no correction for the cell's charge, so they aren't transition levels. The nearest atoms needn't all be bonded.", "host_band_edges_on_r²SCAN+rVV10's_structure_with_the_mean_potentials_aligned": {"r²SCAN+rVV10": {"valence_band_top_eV": 0.0, "conduction_band_bottom_eV": 0.53}, "HSE06": {"valence_band_top_eV": -0.16, "conduction_band_bottom_eV": 0.54}}, "host_static_permittivity_in_r²SCAN_principal_values": [25.4, 127.7, 127.7], "r²SCAN+rVV10": {"moments_and_shares": "within VASP's atomic spheres", "by_charge": {"+5": {"nearest_atoms_Å": {"Te": [2.67, 2.73, 2.73, 3.0, 3.0, 3.15], "Sb": [3.03]}, "largest_move_of_a_host_atom_Å": 0.39, "the_cell's_moment_μB": 0, "highest_filled_orbital": {"eV": -0.41, "percent_on_the_guest": 0}, "lowest_empty_orbital": {"eV": 0.24, "percent_on_the_guest": 35}}, "+3": {"is_settled": false, "nearest_atoms_Å": {"Te": [2.69, 2.83, 2.83, 2.95, 2.95, 3.13], "Sb": [2.8]}, "largest_move_of_a_host_atom_Å": 0.32, "the_cell's_moment_μB": 0, "highest_filled_orbital": {"eV": -0.1, "percent_on_the_guest": 27}, "lowest_empty_orbital": {"eV": 0.42, "percent_on_the_guest": 40}}, "+2": {"is_settled": false, "nearest_atoms_Å": {"Te": [2.76, 2.88, 2.88, 2.94, 2.94, 3.06], "Sb": [2.79]}, "largest_move_of_a_host_atom_Å": 0.32, "the_cell's_moment_μB": 1, "moment_on_the_guest_μB": 0.54, "highest_filled_orbital": {"eV": 0.1, "percent_on_the_guest": 48}, "lowest_empty_orbital": {"eV": 0.51, "percent_on_the_guest": 36}}, "+1": {"nearest_atoms_Å": {"Sb": [2.75], "Te": [2.87, 2.88, 2.88, 2.93, 2.94, 2.95]}, "largest_move_of_a_host_atom_Å": 0.25, "the_cell's_moment_μB": 2, "moment_on_the_guest_μB": 0.92, "highest_filled_orbital": {"eV": 0.28, "percent_on_the_guest": 45}, "lowest_empty_orbital": {"eV": 0.75, "percent_on_the_guest": 17}}}}, "HSE06": {"moments_and_shares": "Hirshfeld's and Voronoi's, in our DFT code", "by_charge": {"+5": {"nearest_atoms_Å": {"Te": [2.66, 2.71, 2.72, 3.02, 3.02, 3.13], "Sb": [3.04]}, "largest_move_of_a_host_atom_Å": 0.41, "the_cell's_moment_μB": 0, "highest_filled_orbital": {"eV": -0.35, "percent_on_the_guest": 0}, "lowest_empty_orbital": {"eV": 0.62, "percent_on_the_guest": 25}}, "+3": {"nearest_atoms_Å": {"Te": [2.68, 2.82, 2.82, 2.93, 2.93, 3.13], "Sb": [2.8]}, "largest_move_of_a_host_atom_Å": 0.37, "the_cell's_moment_μB": 0, "highest_filled_orbital": {"eV": -0.1, "percent_on_the_guest": 17}, "lowest_empty_orbital": {"eV": 0.77, "percent_on_the_guest": 28}}, "+2": {"nearest_atoms_Å": {"Te": [2.76, 2.87, 2.87, 2.91, 2.91, 3.05], "Sb": [2.78]}, "largest_move_of_a_host_atom_Å": 0.37, "the_cell's_moment_μB": 1, "moment_on_the_guest_μB": 0.69, "highest_filled_orbital": {"eV": 0.09, "percent_on_the_guest": 39}, "lowest_empty_orbital": {"eV": 0.83, "percent_on_the_guest": 24}}, "+1": {"nearest_atoms_Å": {"Sb": [2.71], "Te": [2.87, 2.88, 2.88, 2.91, 2.92, 2.94]}, "largest_move_of_a_host_atom_Å": 0.33, "the_cell's_moment_μB": 2, "moment_on_the_guest_μB": 1.14, "highest_filled_orbital": {"eV": 0.32, "percent_on_the_guest": 34}, "lowest_empty_orbital": {"eV": 1.06, "percent_on_the_guest": 11}}}}, "DD-RSH-CAM": {"moments_and_shares": "Hirshfeld's and Voronoi's, in our DFT code", "by_charge": {"+5": {"nearest_atoms_Å": {"Te": [2.68, 2.73, 2.73, 3.0, 3.0, 3.13], "Sb": [3.02]}, "largest_move_of_a_host_atom_Å": 0.38, "the_cell's_moment_μB": 0, "highest_filled_orbital": {"eV": -0.42, "percent_on_the_guest": 0}, "lowest_empty_orbital": {"eV": 0.39, "percent_on_the_guest": 24}}, "+3": {"nearest_atoms_Å": {"Te": [2.69, 2.82, 2.82, 2.93, 2.93, 3.12], "Sb": [2.8]}, "largest_move_of_a_host_atom_Å": 0.36, "the_cell's_moment_μB": 0, "highest_filled_orbital": {"eV": -0.15, "percent_on_the_guest": 18}, "lowest_empty_orbital": {"eV": 0.56, "percent_on_the_guest": 29}}, "+2": {"nearest_atoms_Å": {"Te": [2.76, 2.87, 2.87, 2.91, 2.91, 3.04], "Sb": [2.79]}, "largest_move_of_a_host_atom_Å": 0.37, "the_cell's_moment_μB": 1, "moment_on_the_guest_μB": 0.67, "highest_filled_orbital": {"eV": 0.02, "percent_on_the_guest": 38}, "lowest_empty_orbital": {"eV": 0.63, "percent_on_the_guest": 24}}, "+1": {"nearest_atoms_Å": {"Sb": [2.74], "Te": [2.86, 2.87, 2.87, 2.92, 2.92, 2.94]}, "largest_move_of_a_host_atom_Å": 0.31, "the_cell's_moment_μB": 2, "moment_on_the_guest_μB": 1.11, "highest_filled_orbital": {"eV": 0.23, "percent_on_the_guest": 33}, "lowest_empty_orbital": {"eV": 0.84, "percent_on_the_guest": 8}}}}}, "structure": {"host": {"relaxed_in": "r²SCAN+rVV10", "relaxed_by": "our DFT code", "cell": {"a": 8.738, "c": 31.27}, "sites": [["Bi", "18h", 0.1658, 0.8342, 0.7317], ["Sb", "6c", 0, 0, 0.3973], ["Te", "3a", 0, 0, 0], ["Te", "6c", 0, 0, 0.2124], ["Te", "9e", 0.5, 0, 0], ["Te", "18h", 0.162, 0.838, 0.5479]], "starting_structure": "an ordered model of a disordered alloy, made by putting other elements into a structure from the Materials Project or the Crystallography Open Database and relaxing it with the learned potential PET-OMat"}, "defect_in_r²SCAN+rVV10": {"supercell_vectors_Å": [[-4.369, -2.523, -10.423], [8.738, 5.045, -10.423], [0.0, -15.135, 0.0]], "the_16_nearest_atoms_from_the_guest_by_charge_Å": {"+5": [["Te", 2.19, 1.27, -0.84], ["Te", -2.3, 1.22, -0.8], ["Te", -0.1, -2.61, -0.8], ["Te", 1.9, -1.18, 2.0], ["Te", -0.07, 2.24, 2.0], ["Sb", -0.12, -0.07, -3.03], ["Te", -2.05, -1.19, 2.07], ["Sb", -0.12, -0.07, 3.95], ["Te", 4.3, -2.58, -0.89], ["Te", -0.09, 5.02, -0.89], ["Bi", -2.25, 3.82, -2.68], ["Bi", 2.19, -3.86, -2.68], ["Bi", 4.43, -0.12, -2.7], ["Bi", 2.11, 3.91, -2.7], ["Te", -0.1, 2.42, -4.64], ["Te", 2.05, -1.29, -4.64]], "+3, not settled": [["Te", 2.22, 1.28, -0.84], ["Sb", -0.34, -0.2, -2.77], ["Te", -0.14, -2.67, -0.92], ["Te", -2.38, 1.22, -0.92], ["Te", 1.88, -1.24, 1.91], ["Te", -0.14, 2.25, 1.91], ["Te", -2.26, -1.31, 1.72], ["Sb", -0.14, -0.08, 3.85], ["Te", -0.14, 4.98, -1.0], ["Te", 4.24, -2.61, -1.0], ["Bi", 2.04, 3.83, -2.79], ["Bi", 4.34, -0.14, -2.79], ["Bi", -2.28, 3.78, -2.81], ["Bi", 2.13, -3.86, -2.81], ["Te", 4.31, 2.49, 1.82], ["Te", -0.15, 2.37, -4.75]], "+2, not settled": [["Te", 2.25, 1.3, -0.92], ["Sb", -0.3, -0.17, -2.77], ["Te", -2.4, 1.24, -0.99], ["Te", -0.13, -2.7, -0.99], ["Te", -0.11, 2.29, 1.83], ["Te", 1.93, -1.24, 1.83], ["Te", -2.24, -1.29, 1.65], ["Sb", -0.07, -0.04, 3.75], ["Te", 4.25, -2.6, -1.06], ["Te", -0.13, 4.98, -1.06], ["Bi", 2.06, 3.79, -2.8], ["Bi", 4.31, -0.11, -2.81], ["Bi", -2.27, 3.74, -2.85], ["Bi", 2.1, -3.84, -2.85], ["Te", 4.33, 2.5, 1.75], ["Te", -4.52, -2.61, -1.02]], "+1": [["Sb", -0.11, -0.06, -2.74], ["Te", 2.31, 1.34, -1.04], ["Te", 0.0, -2.67, -1.08], ["Te", -2.31, 1.33, -1.08], ["Te", 2.05, -1.15, 1.76], ["Te", 0.02, 2.35, 1.76], ["Te", -2.12, -1.23, 1.64], ["Sb", 0.07, 0.04, 3.69], ["Te", 4.37, -2.52, -1.13], ["Te", 0.0, 5.04, -1.13], ["Te", -4.4, -2.54, -1.1], ["Bi", 2.18, 3.83, -2.89], ["Bi", 4.4, -0.03, -2.89], ["Bi", 2.24, -3.78, -2.93], ["Bi", -2.15, 3.84, -2.93], ["Bi", -2.28, -3.82, -2.9]]}}}, "notes": {"on all the methods": ["Charges from +5 to −3 were calculated, in a supercell of 60 atoms whose images lie 11.6 Å apart. There, at one mean-value k-point, away from Γ, VASP relaxed 264 defect structures with PBEsol, and then, with r²SCAN+rVV10, the best at each charge that the defect held. A relaxation stops, often at its first step in the second functional, once it is predicted to gain under 4 meV more in the first or 8 meV in the second (16 after its first step), and that gain is counted. One that runs out of steps may have up to 50 meV left. The size correction (after Kumagai and Oba) uses a static permittivity of 25 to 128 by axis. Of the structures in PBEsol, 192 began from random places, at charges of +5, +4, +3, +2, +1, 0, −1 and −2, and seven of these came to no usable end. An earlier best structure at each such charge was also relaxed further in PBEsol, towards a tolerance of 0.2 meV. Where PBEsol left other forms near the best there, the lowest few were relaxed in r²SCAN+rVV10 too. Last, four in PBEsol began from the best structure of a nearby charge, which led to a lower state at a charge of +5. That stage, with its finds carried to nearby charges, lowered the first supercell's own state by 0.23 eV at +5.", "The charge +2 is stable by only 0.01 eV, which is within this method's error, so it may not be stable at all.", "Only its likeliest places and some random ones were calculated, so a lower one may have been missed.", "A guest that takes a host atom's site, and leaves that atom between the others, can count as this defect too, but the search often misses such forms. The values aren't compared with those of the two as separate defects, which may cost less.", "Only the nearest neighbours are listed, so longer bonds may be left out.", "Every value leaves out spin–orbit coupling, which in r²SCAN+rVV10 narrows the host's gap by 0.46 eV (84%). It is strong in the 5d shell of Ta, so any level or spin that involves that shell is less sure.", "The host was relaxed with its symmetry kept. On a coarser k-mesh that both codes took, VASP's gap with the supercell's PAW files differs from our DFT code's in HSE06 by −0.063 eV (−9.0%), and in DD-RSH-CAM by −0.051 eV (−9.0%). The conduction-band bottom is set by our DFT code's gap, so depths below it from VASP's cells would change by as much against VASP's own.", "DD-RSH-CAM's share of exact exchange comes from the electronic permittivity in r²SCAN, and wasn't made self-consistent. Fitted to the screening in the random-phase approximation on r²SCAN's bands, its inverse range is 1.16 Å⁻¹.", "Spin–orbit coupling closes the host's gap in r²SCAN, or nearly does, and may invert its bands, so that gap's change may understate how far the edges move.", "The search can still miss a lower structure. In 91 settled defects of a random sample, twelve further random starting structures at each charge that they held lowered the least energy at some Fermi level by over 0.1 eV in 11, in r²SCAN's first supercell. The median of those falls was 0.4 eV (17% of the gap), and the largest 1.9 eV. Counting unstable charges too, 27 of 424 states fell by over 0.1 eV. This record's search had one more round than was tested there, and how often that still misses a structure wasn't measured.", "At a charge of +5, the search's last stage replaced its earlier state, for a gain of under 0.5 eV. That earlier state could still be the lower in a larger supercell or a hybrid.", "To scale any error here, 0.1 eV is 14% of this crystal's gap in HSE06. The tests and other runs of ours that the methods' notes cite mostly used earlier builds of the programs."], "on r²SCAN+rVV10": ["Aligned by the mean electrostatic potential, HSE06's valence-band top lies 0.16 eV below r²SCAN+rVV10's, and its conduction-band bottom level with r²SCAN+rVV10's, whose gap is 0.53 eV with the supercell's settings. Unless it is said below, a deep level stays put while those edges move, so its depth changes by that edge's shift.", "With r²SCAN+rVV10, VASP also relaxed the states that are stable or nearly so in a larger supercell, of 120 atoms whose images lie 16.9 Å apart, and corrected them likewise. That changed their energies by +0.04 eV at +5, +0.07 eV at +4, +0.07 eV at +3, +0.11 eV at +2, −0.01 eV at +1, −0.04 eV at 0 and +0.11 eV at −1. In that cell they and the perfect crystal were last relaxed with four k-points in place of one, which by itself changed their energies by up to 0.06 eV, except that a state with a trapped or a widely spread carrier kept one, and takes that change from a state without it. The results include those changes, while the structures and the relaxation that follows a capture are the first cell's. Any other charge takes the change of the nearest one that was repeated. Counting from the valence-band top, the first cell alone gave (+5/+4) at 0.16 eV; (+4/+3) at 0.18 eV; (+3/+2) at 0.37 eV; (+2/+1) at 0.53 eV; (+1/0) not settled. A still larger cell might move (+2/+1) by up to as much again, either way.", "The level (+5/+3) takes more than one electron at once, but there the charge +4 lies 0.01 eV higher, so near that a negative U isn't shown. The level (+1/0) isn't given: a further electron may well be held like the one before it, but this method can't show how deeply. It isn't known whether the defect can turn negative.", "At a charge of +3, it has 6 Te at 2.69 to 3.13 Å and 1 Sb at 2.80 Å. At a charge of +2, with one unpaired electron and 58% of the atoms' spin on one Ta, it has 6 Te at 2.76 to 3.06 Å and 1 Sb at 2.79 Å. At a charge of +1, with two unpaired electrons and 60% of the atoms' spin on one Ta, it has 1 Sb at 2.75 Å and 6 Te at 2.87 to 2.95 Å. At a charge of +5, it has 6 Te at 2.67 to 3.15 Å and 1 Sb at 3.03 Å.", "These energies put the crystal 1 meV per atom above its competing phases of other formulas, which is within the functional's error, so it is taken as level with them, which narrows the chemical potentials' range or fixes them. From its element at 0 K, whatever else that would form, it costs 0.84 eV less.", "At a charge of +2 the defect can capture a hole from the valence-band top, which frees 0.41 eV. The atoms then move, by 3.0 amu^½ Å in mass-weighted distance, and give 0.13 eV to phonons, so the emission peaks at 0.28 eV. Of that relaxation, 0.06 eV is the correction for the cell's size, mostly for the ions' polarisation beyond it. The motion and its forces are only those within the cell. They relax too little within the cell for the phonons' energy to be told from noise, but by a classical estimate the band is 0.19 eV wide at half its height at 300 K. As it came, that energy is 12 meV, for a Huang–Rhys factor of 10.6, which is only for information. The two states' parabolas cross 0.15 eV up, which is the classical barrier to capture without light. Any error in HSE06's gap passes into these energies. This isn't the light of a transition within Ta's own d or f shells, which wasn't calculated. With so little relaxation the barrier can't be told from noise either. In our tests of an earlier version of this method in GaN, emission peaks were 0.15 to 0.9 eV too low, or 4 to 26% of its gap.", "Where Ta has a partly filled d or f shell, its levels are less sure, since r²SCAN misplaces such a shell. The spin isn't settled, since in the first supercell, with two unpaired electrons the charge of +3 lies only about 0.09 eV higher than with none; and with three unpaired electrons the charge of +2 lies only about 0.10 eV higher than with one. That near the valence-band top, and at so high a charge, (+5/+3) may not lie in the gap at all, given the error of the correction for the cell's size. At a charge of +5 the correction for the cell's size is 0.7 eV. It takes the charge as a point, and hasn't been tested here at so high a charge, so what rests on that state is less sure than usual.", "These further numbers aren't settled. By r²SCAN+rVV10's own states, at +5, +4, +3, +2, +1, 0, −1, −2 and −3, (+1/0) lies 0.09 eV inside the conduction band. A carrier in a wide orbital is counted from its band edge there, and moves with it from r²SCAN to HSE06. The energy of so spread an electron depends on the cell. At its one k-point, the perfect crystal's lowest empty level lies 0.44 eV above the conduction-band bottom.", "These numbers aren't settled, and are only for information. With the Fermi level at the valence-band top, the formation energy came out at 2.94 eV or less at a charge of 0. A bound isn't a run's energy, but that of the next charge with a weakly bound carrier added.", "With the Fermi level at the valence-band top, the formation energy is 3.95 eV at a charge of −1, 4.92 eV at −2 and 5.91 eV at −3. By these runs those charges are never stable, and in a larger cell the defect may not keep them.", "The chemical potentials rest on energies at 0 K in r²SCAN+rVV10, by our DFT code, of the elements, the host and any competing phases, each relaxed within its symmetry and searched for lower magnetic states in small cells. Those phases were picked from lists of known and predicted crystals by earlier calculations and learned potentials' estimates, so one may have been missed. Unmeasured cells that seem to be only the host with a little of the guest weren't counted."], "on HSE06": ["Our DFT code then relaxed the perfect cell and 14 of the defect's structures in HSE06, on the same lattice but without dispersion forces. The perfect cell's atoms moved by up to 0.04 Å, which gained 0.05 eV, and the defect's structures were given the same moves beforehand. The valence-band top and the gap of 0.72 eV are HSE06's by our DFT code for the crystal's own cell, whose atoms were relaxed likewise, but on a k-mesh and with its symmetry kept. That widened the gap by 0.02 eV.", "At each structure's end our DFT code searched for a lower electronic state, with the net spin free. The atoms were held in that search, so it can miss a state that is lower only once they have moved. At a charge of 0 the state that counts is that search's, with one unpaired electron, and lies 0.20 eV below the state with three unpaired electrons from which the search began, which is part of its gain on relaxing.", "With r²SCAN+rVV10, VASP also relaxed the states that are stable or nearly so in a larger supercell, of 120 atoms whose images lie 16.9 Å apart, and corrected them likewise. That changed their energies by +0.04 eV at +5, +0.07 eV at +4, +0.07 eV at +3, +0.11 eV at +2, −0.01 eV at +1, −0.04 eV at 0 and +0.11 eV at −1. In that cell they and the perfect crystal were last relaxed with four k-points in place of one, which by itself changed their energies by up to 0.06 eV, except that a state with a trapped or a widely spread carrier kept one, and takes that change from a state without it. HSE06 wasn't run in that cell, and its energies at those charges are given the same changes. A still larger cell might move a level by up to as much again, either way. Any other charge takes the change of the nearest one that was repeated.", "As the Fermi level rises through the gap, the defect's charge goes from +5 to +3, then +2, then +1, then 0. (+5/+3) lies 0.21 eV above the valence-band top and 0.51 eV below the conduction-band bottom. It takes more than one electron at once, but there the charge +4 lies 0.05 eV higher, so near that a negative U isn't shown. (+3/+2) lies 0.43 eV above the valence-band top and 0.29 eV below the conduction-band bottom. (+2/+1) lies 0.45 eV above the valence-band top and 0.27 eV below the conduction-band bottom. (+1/0) isn't settled: at a charge of 0, a further electron may well be held like the one before it, but this method can't show by how much. It isn't known whether the defect can turn negative.", "Counting from the valence-band top, the study from r²SCAN+rVV10's energies, in HSE06's gap of 0.70 eV on r²SCAN's structure, has (+5/+3) at 0.18 eV; (+3/+2) at 0.41 eV; (+2/+1) at 0.41 eV; (+1/0) not settled.", "At a charge of +3, it has 6 Te at 2.68 to 3.13 Å and 1 Sb at 2.80 Å. At a charge of +2, with one unpaired electron and 63% of the atoms' spin on one Ta, it has 6 Te at 2.76 to 3.05 Å and 1 Sb at 2.78 Å. At a charge of +5, it has 6 Te at 2.66 to 3.13 Å and 1 Sb at 3.04 Å. At a charge of +1, with two unpaired electrons and 57% of the atoms' spin on one Ta, it has 1 Sb at 2.71 Å and 6 Te at 2.87 to 2.94 Å.", "At a charge of −3 it can rearrange, but the best such structure that was found misses being stable by 0.75 eV where it comes nearest: it has 1 Sb at 2.73 Å and 6 Te at 2.81 to 2.92 Å, and one Sb atom has moved 1.0 Å off its site.", "The defect's own relaxation in HSE06 gained 0.05 eV at +5, 0.03 eV at +4, 0.04 eV at +3, 0.04 eV at +2, 0.03 eV at +1, 0.25 eV at 0, 0.04 eV at −1, 0.07 eV at −2 and 0.28 eV at −3.", "At a charge of +2 the defect can capture a hole from the valence-band top, which frees 0.43 eV. The atoms then move, by 3.5 amu^½ Å in mass-weighted distance, and give 0.16 eV to phonons, so the emission peaks at 0.27 eV. Of that relaxation, 0.07 eV is the correction for the cell's size, mostly for the ions' polarisation beyond it. The motion and its forces are only those within the cell. By the forces that set off that motion, the phonons' mean energy is 11 meV, and so the Huang–Rhys factor is 14. That makes the band 0.10 eV wide at half its height in the cold, and 0.21 eV at 300 K. The two states' parabolas cross 0.12 eV up, which is the classical barrier to capture without light. Any error in HSE06's gap passes into these energies. Stiff modes rule the phonons' mean energy, so the Huang–Rhys factor is a lower bound. This isn't the light of a transition within Ta's own d or f shells, which wasn't calculated. This hybrid's light, as it's calculated here, wasn't checked against measurement.", "Where Ta has a partly filled d or f shell, its levels are less sure, since its starting structures and spins come from semilocal functionals, and a hybrid too can misplace such a shell. That near the valence-band top, and at so high a charge, (+5/+3) may not lie in the gap at all, given the error of the correction for the cell's size. At a charge of +5 the correction for the cell's size is 0.4 eV. It takes the charge as a point, and hasn't been tested here at so high a charge, so what rests on that state is less sure than usual.", "These further numbers aren't settled. By HSE06's own states, at +5, +4, +3, +2, +1, 0, −1, −2 and −3, (+1/0) lies 0.03 eV inside the conduction band."], "on DD-RSH-CAM": ["Our DFT code then relaxed the perfect cell and 15 of the defect's structures in DD-RSH-CAM, on the same lattice but without dispersion forces. The perfect cell's atoms moved by up to 0.02 Å, which gained 0.01 eV, and the defect's structures were given the same moves beforehand. The valence-band top and the gap of 0.56 eV are DD-RSH-CAM's by our DFT code for the crystal's own cell, whose atoms were relaxed likewise, but on a k-mesh and with its symmetry kept. That hardly changed the gap. DD-RSH-CAM's share of exact exchange falls from 100% at short range to 4% at long range, which is the inverse of the crystal's electronic permittivity, and is half way between at 0.4 Å.", "At each structure's end our DFT code searched for a lower electronic state, with the net spin free. The atoms were held in that search, so it can miss a state that is lower only once they have moved. For the states that count it found none more than 0.03 eV lower.", "At a charge of 0 the defect was also relaxed from the structure and spin that it has in HSE06, which gave the state that counts, whose gain on relaxing is from there.", "With r²SCAN+rVV10, VASP also relaxed the states that are stable or nearly so in a larger supercell, of 120 atoms whose images lie 16.9 Å apart, and corrected them likewise. That changed their energies by +0.04 eV at +5, +0.07 eV at +4, +0.07 eV at +3, +0.11 eV at +2, −0.01 eV at +1, −0.04 eV at 0 and +0.11 eV at −1. In that cell they and the perfect crystal were last relaxed with four k-points in place of one, which by itself changed their energies by up to 0.06 eV, except that a state with a trapped or a widely spread carrier kept one, and takes that change from a state without it. DD-RSH-CAM wasn't run in that cell, and its energies at those charges are given the same changes. A still larger cell might move a level by up to as much again, either way. Any other charge takes the change of the nearest one that was repeated.", "As the Fermi level rises through the gap, the defect's charge goes from +5 to +3, then +2, then +1, then 0. (+5/+3) lies 0.07 eV above the valence-band top and 0.50 eV below the conduction-band bottom. It takes more than one electron at once, but there the charge +4 lies 0.02 eV higher, so near that a negative U isn't shown. (+3/+2) lies 0.28 eV above the valence-band top and 0.28 eV below the conduction-band bottom. (+2/+1) lies 0.28 eV above the valence-band top and 0.28 eV below the conduction-band bottom. (+1/0) isn't settled: at a charge of 0, a further electron may well be held like the one before it, but this method can't show by how much. It isn't known whether the defect can turn negative.", "Counting from the valence-band top, the study from r²SCAN+rVV10's energies, in HSE06's gap of 0.7 eV, has (+5/+3) at 0.18 eV; (+3/+2) at 0.41 eV; (+2/+1) at 0.41 eV; (+1/0) not settled. That puts (+5/+3) 0.51 eV, (+3/+2) 0.29 eV and (+2/+1) 0.29 eV below HSE06's conduction-band bottom.", "At a charge of +3, it has 6 Te at 2.69 to 3.12 Å and 1 Sb at 2.80 Å. At a charge of +2, with one unpaired electron and 62% of the atoms' spin on one Ta, it has 6 Te at 2.76 to 3.04 Å and 1 Sb at 2.79 Å. At a charge of +5, it has 6 Te at 2.68 to 3.13 Å and 1 Sb at 3.02 Å. At a charge of +1, with two unpaired electrons and 55% of the atoms' spin on one Ta, it has 1 Sb at 2.74 Å and 6 Te at 2.86 to 2.94 Å.", "At a charge of −3 it can rearrange, but the best such structure that was found misses being stable by 0.71 eV where it comes nearest: it has 1 Sb at 2.74 Å and 6 Te at 2.82 to 2.93 Å, and one Sb atom has moved 1.0 Å off its site.", "The defect's own relaxation in DD-RSH-CAM gained 0.02 eV at +5, 0.01 eV at +4, 0.02 eV at +3, 0.02 eV at +2, 0.02 eV at +1, 0.03 eV at 0, 0.03 eV at −1, 0.02 eV at −2 and 0.20 eV at −3.", "At a charge of +2 the defect can capture an electron from the conduction-band bottom, which frees 0.28 eV. The atoms then move, by 4.3 amu^½ Å in mass-weighted distance, and give 0.10 eV to phonons, so the emission peaks at 0.18 eV. Of that relaxation, 0.03 eV is the correction for the cell's size, mostly for the ions' polarisation beyond it. The motion and its forces are only those within the cell. They relax too little within the cell for the phonons' energy to be told from noise, but by a classical estimate the band is 0.17 eV wide at half its height at 300 K. As it came, that energy is 12 meV, for a Huang–Rhys factor of 8.1, which is only for information. The two states' parabolas cross 0.09 eV up, which is the classical barrier to capture without light. Any error in DD-RSH-CAM's gap passes into these energies. This isn't the light of a transition within Ta's own d or f shells, which wasn't calculated. With so little relaxation the barrier can't be told from noise either. This hybrid's light, as it's calculated here, wasn't checked against measurement.", "Where Ta has a partly filled d or f shell, its levels are less sure, since its starting structures and spins come from semilocal functionals, and a hybrid too can misplace such a shell. That near the valence-band top, and at so high a charge, (+5/+3), (+3/+2) and (+2/+1) may not lie in the gap at all, given the error of the correction for the cell's size. At a charge of +5 the correction for the cell's size is 0.4 eV. It takes the charge as a point, and hasn't been tested here at so high a charge, so what rests on that state is less sure than usual.", "These further numbers aren't settled. By DD-RSH-CAM's own states, at +5, +4, +3, +2, +1, 0, −1, −2 and −3, (+1/0) lies 0.06 eV inside the conduction band."]}, "run_times": ["HSE06 single point, with a search for lower states, in our DFT code (60 atoms): 19 s on one H200.", "HSE06 relaxation, with a search for lower states, in our DFT code (60 atoms): 14 s on one H100.", "HSE06 band edges of the host in our DFT code (20 atoms): 23 s on 16 vCPUs (AMD EPYC).", "HSE06 relaxation of the host's own cell in our DFT code (20 atoms): 63 s on 8 vCPUs (AMD EPYC).", "HSE06 band edges of the host in our DFT code (20 atoms): 155 s on 8 vCPUs (Intel Xeon).", "HSE06 relaxation, with a search for lower states, in our DFT code, 14 runs (61 atoms): 538 to 3,557 s each on 8 vCPUs (AMD EPYC, Intel Xeon).", "DD-RSH-CAM single point, with a search for lower states, in our DFT code, 2 runs (60 to 61 atoms): 322 to 1,215 s each on 8 vCPUs (AMD EPYC, Intel Xeon).", "DD-RSH-CAM relaxation, with a search for lower states, in our DFT code, 16 runs (60 to 61 atoms): 309 to 3,760 s each on 8 vCPUs (AMD EPYC, Intel Xeon).", "DD-RSH-CAM band edges of the host in our DFT code (20 atoms): 44 s on 16 vCPUs (AMD EPYC).", "DD-RSH-CAM relaxation of the host's own cell in our DFT code (20 atoms): 223 s on 8 vCPUs (Intel Xeon).", "DD-RSH-CAM band edges of the host in our DFT code (20 atoms): 134 s on 8 vCPUs (Intel Xeon).", "HSE06 single point, with a search for lower states, in our DFT code (61 atoms): 437 s on 8 vCPUs (Intel Xeon).", "HSE06 single point of a reference in our DFT code (1 atoms): 13 s on 8 vCPUs (AMD EPYC).", "r²SCAN+rVV10 single point, with a search for lower states, in our DFT code, 5 runs (60 to 61 atoms): 88 to 363 s each on 8 vCPUs (AMD EPYC, Intel Xeon).", "r²SCAN+rVV10 single point of a reference in our DFT code (1 atoms): 6 s on 8 vCPUs (Intel Xeon).", "G₀W₀ of the host in our DFT code (20 atoms): 35 s on 16 vCPUs (AMD EPYC).", "G₀W₀ of a doped supercell in our DFT code, 2 runs (61 atoms): 164 to 173 s each on 16 vCPUs (AMD EPYC)."]}